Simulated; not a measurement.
{"formula": "Y2S3", "space_group": "R-3c", "property": "relaxed structure and formation energy", "method": {"name": "r²SCAN+rVV10", "program": "dft"}, "notes": ["A learned potential took the relaxation's first steps, and DFT finished it. No distortion of lower symmetry was looked for, except any that an order of spins or orbitals brings, so the crystal may be unstable against one.", "The hull is built from a list of measured and predicted phases of these elements, in the same method. Most of those were relaxed by a learned potential and then loosely by DFT, which in a few left the potential's cell as it was.", "In our tests the cohesive energies of 22 transition metals missed by 0.4 eV per atom on average, and a compound carries its elements' errors in proportion.", "The gap in r²SCAN+rVV10 is typically 20 to 30% too narrow, by our tests."], "caution": "Some of these results are doubtful; see the notes after them.", "structure": {"cell": {"a": 6.875, "c": 18.439}, "sites": [["Y", "12c", 0, 0, 0.1493], ["S", "18e", 0.3013, 0, 0.25]], "relaxed_in": "r²SCAN+rVV10", "before_relaxation": {"source": "a calculated one from the Alexandria database", "space_group": "R-3c", "cell": {"a": 6.922, "c": 18.546}, "sites": [["Y", "12c", 0, 0, 0.1496], ["S", "18e", 0.3007, 0, 0.25]]}}, "values": {"formation_energy_eV_per_atom": -2.396, "energy_above_hull_meV_per_atom": 31, "cohesive_energy_eV_per_atom": 5.98, "band_gap_eV": 2.82, "gap_is_direct": false, "least_direct_gap_eV": 3.04, "density_g_per_cm3": 3.62, "volume_Å3_per_atom": 25.16, "magnetic_order": "none", "dimensions_of_bonding": 3, "is_polar": false, "nearest_neighbours_Å": {"Y–S": 2.7}, "neighbours": {"Y": "6 S (3 at 2.70 and 3 at 2.78 Å) [YS₆ octahedron, angles 80 to 101°]", "S": "4 Y (2 at 2.70 and 2 at 2.78 Å)"}, "shortest_distances_of_other_pairs_Å": {"Y–Y": 3.71}, "lowest_mixture_of_other_formulas": [{"formula": "Y15S22", "space_group": "C2/m", "share_of_atoms": 0.925, "formation_energy_eV_per_atom": -2.417, "structure_is_by_analogy": true}, {"formula": "YS2", "space_group": "P2_1/c", "share_of_atoms": 0.075, "formation_energy_eV_per_atom": -2.037, "structure_is_by_analogy": true}], "energy_above_that_mixture_meV_per_atom": -8}, "measured": ["Measured on Y2S3 (monoclinic, P21/m): band gap 2.58 eV.", "Measured on Y2S3 (P21/m): cohesive energy 5.91 eV per atom (heats of formation).", "Measured on Y2S3 (monoclinic, P21/m): density 3.87 g/cm³ (theoretical density).", "Measured on Y2S3 (monoclinic, P21/m): density 3.91 g/cm³.", "Measured on Y2S3 (P21/m): formation enthalpy -1180 kJ/mol (298 K).", "Measured on Y2S3 (P21/m): volume 23.57 Å³/atom (293 K, diffraction)."], "notes_on_the_results": {"notes": ["Through its 6 S, Y shares a face with 1 Y, edges with 3 Y, and corners with 9 Y (Y–S–Y 119 to 133°).", "The formation energy is relative to hcp Y (ferromagnetic in r²SCAN+rVV10, unlike the real metal; the moments lower that metal by about 40 meV per Y atom) and orthorhombic S₈.", "The crystal lies 31 meV per atom above another structure of this formula, one from the Materials Project in space group Pnma. That structure has a formation energy of −2.427 eV per atom and 21.4 Å³ per atom, and is listed with 20 atoms in its primitive cell. On its own mesh of k-points, that structure's gap is 0.9 eV in r²SCAN+rVV10 (a full calculation, which looks between those k-points, may find it up to 1 eV narrower, or closed). The Materials Project or the COD lists a sample in that space group.", "Another structure of this formula, a measured one (COD 4030479) in space group P2_1/m, lies 21 meV per atom below the crystal.", "No moments survive from a start with parallel spins.", "The band gap is indirect, from Γ to a point near k = (0.29, 0.29, 0). The least direct gap lies at a point near k = (0.33, 0.28, 0.06). Here k is in the reciprocal axes of the conventional cell."], "on_the_method": {"known_error": "On compounds with a large volume per atom in our tests, it missed measured formation enthalpies by 0.06 eV per atom and volumes by 1.7% on average. Its competing phases and elements may have used any of our builds. Put on one zero, their energies agreed within 0.13 meV per atom in nine of ten, but about one magnetic run in fifty ended in another state."}}, "run_times": {"relaxation_and_ground_state": ["The learned potential PET-MAD, first guess at the structure, which DFT may not use (10 atoms): 14 s on 4 vCPUs (AMD EPYC).", "r²SCAN+rVV10 single point, 2 runs (10 atoms): 6 s (50 k-points, spin-polarised) and 6 s (196 k-points) on 4 vCPUs (AMD EPYC).", "r²SCAN+rVV10 relaxation (10 atoms, 50 k-points, 4 steps): 6 s on 4 vCPUs (AMD EPYC).", "r²SCAN+rVV10 single point with band energies, 2 runs (10 atoms, 50 k-points): 6 s (bands at 26 k-points) and 7 s (bands at 33 k-points) on 4 vCPUs (AMD EPYC).", "Together these used 3.0 vCPU-minutes."]}}